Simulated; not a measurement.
{"formula": "CaScIrO6", "space_group": "P-31c", "property": "plasma frequency and Fermi velocity", "method": {"name": "r²SCAN", "program": "The DFT code and BoltzTraP2 26.3.1", "known_error": "In our tests on 28 metals, its plasma frequencies missed the measured ones by 13% in the median and were mostly too high, most of all in the magnets Fe and FeSn, at 1.7 and 2.6 times the measured."}, "notes": ["BoltzTraP2 interpolated the bands from 832 irreducible k-points. The sums over the Fermi surface are at 300 K, without spin–orbit coupling. The plasma frequency is Drude's, unscreened. All electrons are taken to have one mean free path λ, which isn't calculated. Correlations that make electrons heavier are left out.", "These are the figures of the magnetic order that is given, and can change much with that order.", "The remaining notes are on the crystal's structure and ground state.", "Without a U, r²SCAN can turn an insulating oxide or halide with moments into a metal.", "The magnetic orders were compared without spin–orbit coupling, which is strong on Ir, and can change which is lowest.", "r²SCAN can give a metal moments that are too large, or that the real one lacks, and can choose the wrong order."], "caution": "The crystal's structure or ground state is in some doubt; see the notes after the results.", "structure": {"cell": {"a": 5.27, "c": 9.759}, "sites": [["Ca", "2b", 0, 0, 0], ["Sc", "2c", "1/3", "2/3", 0.25], ["Ir", "2d", "2/3", "1/3", 0.25], ["O", "12i", 0.0279, 0.3771, 0.6409]], "relaxed_in": "r²SCAN", "starting_structure": "a calculated one from the Alexandria database"}, "values": {"plasma_frequency_eV": 1.14, "rms_fermi_velocity_1e5_m_per_s": 1.2, "resistivity_times_mean_free_path_1e-16_ohm_m2": 47.8, "lowest_plasma_frequency_eV": 0.93, "highest_plasma_frequency_eV": 1.48, "resistivity_times_mean_free_path_along_best_axis_1e-16_ohm_m2": 29.2, "resistivity_times_mean_free_path_along_worst_axis_1e-16_ohm_m2": 70.2, "spin_polarisation_of_current_percent": 100}, "ground_state": {"method": "r²SCAN", "program": "dft", "energy_above_hull_meV_per_atom": 92, "magnetic_order": "ferromagnetic"}, "notes_on_the_results": {"notes": ["The plasma frequency is 0.93 eV in the ab plane and 1.48 along c, with a root mean square of 1.14.", "The resistivity times λ is 70.2 × 10⁻¹⁶ Ω m² in the ab plane and 29.2 along c, with a harmonic mean of 47.8.", "The mean plasma frequency is 1.14 eV for the majority spin and 0.00 eV for the minority spin, which add in squares. In these sums the two spins have 0.45 and 0.00 states per eV and atom. With one relaxation time, the current's spin polarisation is 100%, in favour of the majority spin.", "The remaining notes are on the crystal's structure and ground state.", "The Ir ions lie on a symmetry axis and, by a rough count from the net moment, may have their d level partly filled. Uniform strains that split it led to no clearly lower state, but no run started from a Jahn–Teller distortion that alternates from ion to ion. So r²SCAN could have missed a gap that needs such a distortion, or an order of the orbitals or charges."]}, "run_times": {"this_property": ["r²SCAN single point with band energies, 8 runs (18 atoms, 600 k-points, spin-polarised): from 25 s (bands at 50 k-points) to 46 s (bands at 320 k-points) on 16 vCPUs (AMD EPYC), summing to 4.8 min.", "BoltzTraP2, band interpolation and Boltzmann transport, 4 runs (18 atoms, 8 bands): from 3 s (50 irreducible k-points) to 7 s (832 irreducible k-points) on 4 vCPUs (AMD EPYC), summing to 18 s.", "Together these used 79 vCPU-minutes."]}}